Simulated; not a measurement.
{"formula": "PbFe2F8", "space_group": "I-42m", "property": "refractive index and optical absorption", "method": {"name": "r²SCAN+U by independent particles, moved to HSE06's gap, without excitons, local fields, phonons or spin–orbit coupling", "program": "dft", "known_error": "We have no test on magnets, and in our tests on 54 other crystals with direct gaps over 1.2 eV, it missed the refractive index measured below the gap by 3% on average."}, "notes": ["In a magnet one shift for all transitions is crude, and those within an ion's own shell, which colour many such crystals, are missing. If p, d or f levels of Pb form a band edge, spin–orbit coupling mixes them, which can brighten a weak or forbidden transition, though not one that parity forbids.", "The onsets share the error of HSE06's gap. In our tests on 44 magnetic insulators of 3d metals, HSE06 missed the measured gap, mostly an edge of absorption, by 0.7 eV on average, and was usually too wide.", "Coordinates of k are in the reciprocal axes of the conventional cell.", "The remaining notes are on the crystal's structure and ground state.", "In our tests on five chlorides and bromides, the gap in r²SCAN with a U was up to 1.5 eV too narrow. We have tested no fluoride, whose gap may be several eV too narrow.", "r²SCAN+U can choose the wrong magnetic order, or give one to a crystal that really has none."], "values": {"refractive_index_at_long_wavelengths": 1.68, "electronic_permittivity": 2.83, "refractive_index_at_589_nm": 1.72, "refractive_index_at_589_nm_by_polarisation": {"across c": 1.71, "along c": 1.72}, "birefringence_at_long_wavelengths": 0.012, "birefringence_at_589_nm": 0.012, "abbe_number": 29, "onset_of_direct_absorption_at_1_per_μm_eV": 4.24, "onset_above_band_gap_eV": 0.06, "onset_of_direct_absorption_at_10_per_μm_eV": 5.18, "direct_absorption_at_589_nm_per_μm": 0, "efficiency_of_an_ideal_solar_cell_0.5_μm_thick_by_direct_absorption_percent": 0.0}, "structure": {"cell": {"a": 4.79, "c": 12.929}, "sites": [["Pb", "2a", 0, 0, 0], ["Fe", "4e", 0, 0, 0.3071], ["F", "8i", 0.1954, 0.1954, 0.4097], ["F", "8i", 0.2069, 0.2069, 0.1985]], "relaxed_in": "r²SCAN+U (U = 2.5 eV on Fe)", "starting_structure": "a calculated one from the Open Quantum Materials Database"}, "ground_state": {"method": "r²SCAN+U", "program": "dft", "energy_above_hull_meV_per_atom": 30, "magnetic_order": "antiferromagnetic"}, "notes_on_the_results": {"notes": ["Every transition is moved up by 1.06 eV, which makes the least direct gap 4.23 eV, as in HSE06. The band gap in HSE06 is 4.18 eV, and without phonons nothing is absorbed between the two.", "The transition across r²SCAN+U's least direct gap, at a point near k = (0.54, 0.05, 0.01), is weak: its Kane energy 2|p|²/m is 0.01 eV, as a mean over polarisations. No transition at that point up to 3.0 eV higher has a mean Kane energy of 1 eV.", "Up to 11 eV, the mean ε₂, smoothed by 0.1 eV, has 5 peaks, of which the lowest in energy and the most prominent are 0.27 at 4.4 eV, 2.6 at 5.9 eV, 2.4 at 7.7 eV and 3.5 at 8.9 eV.", "The remaining notes are on the crystal's structure and ground state.", "The crystal's relaxation began in space group I-4 with 11 atoms in the primitive cell, and ended within 0.03 Å of the higher symmetry of space group I-42m."]}, "run_times": {"this_property": ["HSE06 single point with band energies (11 atoms, 32 k-points, bands at 4 k-points, spin-polarised): 58 s on 16 vCPUs (Intel Xeon).", "r²SCAN+U single point with independent-particle optics (11 atoms, 243 k-points, 94 bands, k·p interpolation between the k-points, spin-polarised): 2.9 min on 4 vCPUs (Intel Xeon).", "r²SCAN+U single point with independent-particle optics (11 atoms, 243 k-points, 1 k-point for the optics, 28 empty bands, spin-polarised): 2.3 min on 4 vCPUs (Intel Xeon).", "Together these used 36 vCPU-minutes."]}}